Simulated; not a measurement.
{"formula": "Rb4SiO4", "space_group": "C2/c", "property": "band gap", "method": {"name": "HSE06, without phonons or spin–orbit coupling, but for the values that name the coupling", "program": "dft", "known_error": "In our tests on crystals other than halides to which it gave 4 to 6 eV, HSE06 missed 14 measured band gaps by 0.4 eV on average, nearly always too narrow, and 28 edges of absorption by as much, either way."}, "notes": ["HSE06's band edges were sought on its k-mesh, at points where the ground state's bands lie at or near their edges, and where its own levels pointed to a narrower gap. So a place that symmetry doesn't fix is usually taken from those bands, and is only rough.", "Coordinates of k are in the reciprocal axes of the conventional cell."], "structure": {"cell": {"a": 6.74, "b": 12.029, "c": 9.265, "beta": 106.03}, "sites": [["Rb", "8f", 0.1271, 0.1119, 0.4501], ["Rb", "8f", 0.2041, 0.3615, 0.1358], ["Si", "4e", 0, 0.6338, 0.25], ["O", "8f", 0.0597, 0.2832, 0.6254], ["O", "8f", 0.2014, 0.4445, 0.8326]], "relaxed_in": "r²SCAN", "starting_structure": "a calculated one from the Alexandria database"}, "values": {"band_gap_eV": 4.15, "gap_type": "indirect", "valence_top_at": "near k = (0.48, 0.09, 0.18)", "conduction_bottom_at": "Γ", "least_direct_gap_eV": 4.21, "least_direct_gap_at": "Γ", "band_gap_with_spin_orbit_eV": 4.15}, "ground_state": {"method": "r²SCAN", "program": "dft", "energy_above_hull_meV_per_atom": 0, "band_gap_eV": 3.23, "magnetic_order": "none"}, "notes_on_the_results": {"notes": ["Spin–orbit coupling doesn't change the gap in r²SCAN on this structure, and so is taken not to change HSE06's."]}, "run_times": {"this_property": ["HSE06 single point with band energies (18 atoms, 18 k-points, bands at 5 k-points): 16 s on 16 vCPUs (AMD EPYC).", "r²SCAN+SOC single point with band energies (18 atoms, 24 k-points, with a search for the band edges over many further k-points): 15 s on 16 vCPUs (AMD EPYC).", "Together these used 8.3 vCPU-minutes.", "Of these, the runs added for a study of the band edges with spin–orbit coupling (methods run: r²SCAN+SOC) used 4.0 vCPU-minutes.", "A calculation may also rest on runs that weren't added for it."]}}